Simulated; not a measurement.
{"formula": "C8H16N2O6Zn", "space_group": "P2_1/c", "property": "refractive index and optical absorption", "method": {"name": "r²SCAN+rVV10 by independent particles, moved to HSE06's gap, without excitons, local fields, phonons or spin–orbit coupling", "program": "dft", "known_error": "In our tests on 54 crystals with direct gaps over 1.2 eV, it missed the refractive index measured below the gap by 3% on average, while Abbe numbers were about a quarter too high, and absorption near the edge was often only half the measured."}, "notes": ["Local fields would lower the index and the absorption most for light polarised perpendicular to its chains.", "Coordinates of k are in the reciprocal axes of the conventional cell.", "The remaining notes are on the crystal's structure and ground state.", "The gap in r²SCAN+rVV10 is typically 20 to 30% too narrow, by our tests."], "values": {"refractive_index_at_long_wavelengths": 1.63, "electronic_permittivity": 2.64, "refractive_index_at_589_nm": 1.64, "refractive_index_at_589_nm_by_polarisation": {"at 45° from c": 1.6, "at 32° from a": 1.64, "along b": 1.68}, "birefringence_at_long_wavelengths": 0.075, "birefringence_at_589_nm": 0.078, "abbe_number": 65, "onset_of_direct_absorption_at_1_per_μm_eV": 6.13, "onset_above_band_gap_eV": 0.16, "onset_of_direct_absorption_at_10_per_μm_eV": 7.56, "direct_absorption_at_589_nm_per_μm": 0, "efficiency_of_an_ideal_solar_cell_0.5_μm_thick_by_direct_absorption_percent": 0.0}, "structure": {"cell": {"a": 6.279, "b": 7.212, "c": 11.704, "beta": 102.9}, "sites": [["N", "4e", 0.3386, 0.1384, 0.0161], ["H", "4e", 0.0404, 0.5838, 0.7281], ["H", "4e", 0.1119, 0.7333, 0.1707], ["H", "4e", 0.2422, 0.0914, 0.4614], ["H", "4e", 0.32, 0.1926, 0.8383], ["H", "4e", 0.355, 0.6453, 0.3637], ["H", "4e", 0.4407, 0.1006, 0.5949], ["H", "4e", 0.4263, 0.0519, 0.192], ["H", "4e", 0.4164, 0.7264, 0.57], ["Zn", "2a", 0, 0, 0], ["C", "4e", 0.1083, 0.1484, 0.6066], ["C", "4e", 0.2941, 0.1688, 0.5435], ["C", "4e", 0.4386, 0.1367, 0.9129], ["C", "4e", 0.4993, 0.0574, 0.1159], ["O", "4e", 0.0376, 0.7279, 0.4077], ["O", "4e", 0.1044, 0.6314, 0.6645], ["O", "4e", 0.1037, 0.0067, 0.6681]], "relaxed_in": "r²SCAN+rVV10", "starting_structure": "a measured one from the Crystallography Open Database"}, "ground_state": {"method": "r²SCAN+rVV10", "program": "dft", "energy_above_hull_meV_per_atom": 118, "magnetic_order": "none"}, "notes_on_the_results": {"notes": ["Every transition is moved up by 1.31 eV, which makes the least direct gap 6.06 eV, as in HSE06. The band gap in HSE06 is 5.97 eV, and without phonons nothing is absorbed between the two.", "The transition across r²SCAN+rVV10's least direct gap, at a point near k = (0.27, 0.24, 0.1), is weak: its Kane energy 2|p|²/m is 0.01 eV, as a mean over polarisations. The first transition at that point whose mean Kane energy is 1 eV or more lies 1.70 eV higher.", "Some polarisation reaches 1 per μm at 6.09 eV, and at 6.68 eV all of them do, a spread of 0.59 eV. The first polarisation lies along b and the last perpendicular to the ab plane, 90° apart. In between, the strongest absorption falls back to 0.56 per μm, at 6.51 eV.", "Up to 13 eV, the mean ε₂, smoothed, has a peak of 2.3 at 8.1 eV.", "The onsets share the error of HSE06's gap. In our tests on crystals other than halides to which it gave 4 to 6 eV, HSE06 missed 14 measured band gaps by 0.4 eV on average, nearly always too narrow, and 28 edges of absorption by as much, either way.", "The remaining notes are on the crystal's structure and ground state.", "Its volume ends 6% smaller than in the measured structure from which it began. The calculation leaves out thermal and zero-point expansion."]}, "run_times": {"this_property": ["HSE06 single point with band energies (66 atoms, 12 k-points, bands at 8 k-points): 54 s on 16 vCPUs (AMD EPYC).", "r²SCAN+rVV10 single point with independent-particle optics, 2 runs (66 atoms, 36 k-points): 24 s (1 k-point for the optics, 99 empty bands) and 7.7 min (140 empty bands) on 16 vCPUs (AMD EPYC).", "Together these used 2.4 vCPU-hours."]}}